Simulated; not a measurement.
{"formula": "MgFe(SeO4)2", "space_group": "I-4m2", "property": "effective masses", "method": {"name": "r²SCAN+U without spin–orbit coupling or phonons, as the bare bands' conductivity masses, averaged over each edge's carriers at 300 K", "program": "The DFT code and BoltzTraP2 26.3.1"}, "notes": ["A carrier's mass is the harmonic mean over directions.", "The distance to the next band is the least at one k-point, among the states within 0.1 eV of the edge.", "The masses are averaged over magnetic domains.", "The moments are held in their order, which a real crystal may have lost at 300 K. Another order, even of nearly the same energy, can halve or double a heavy mass.", "These masses can depend strongly on the U, and with the same U two codes differed by a quarter in one of our tests. Real carriers in such a crystal may hop as small polarons, which are left out.", "The remaining notes are on the crystal's structure and ground state.", "In our tests on oxides, the gap in r²SCAN with a U missed measured ones by 0.5 eV on average, and was about as often too wide as too narrow.", "r²SCAN+U can choose the wrong magnetic order, or give one to a crystal that really has none."], "caution": "Some of these results are doubtful; see the notes after them.", "structure": {"cell": {"a": 6.816, "c": 6.03}, "sites": [["Mg", "2a", 0, 0, 0], ["Fe", "2c", 0, 0.5, 0.25], ["Se", "2b", 0, 0, 0.5], ["Se", "2d", 0, 0.5, 0.75], ["O", "8i", 0.1837, 0, 0.677], ["O", "8i", 0.3149, 0, 0.0749]], "relaxed_in": "r²SCAN+U (U = 2.5 eV on Fe)", "starting_structure": "a calculated one from the Alexandria database"}, "values": {"electron_mass_mₑ": 0.45, "electron_masses_by_direction_mₑ": {"in the ab plane": 0.52, "along c": 0.35}, "electron_density_of_states_mass_mₑ": 0.45, "effective_density_of_conduction_states_at_300_K_per_cm3": 7.5e+18, "distance_to_the_next_conduction_band_of_its_spin_eV": 1.23, "hole_mass_mₑ": 37, "hole_masses_by_direction_mₑ": {"in the ab plane": 36, "along c": 40}, "hole_density_of_states_mass_mₑ": 21, "effective_density_of_valence_states_at_300_K_per_cm3": 2.4e+21, "distance_to_the_next_valence_band_of_its_spin_eV": 1.71}, "ground_state": {"method": "r²SCAN+U", "program": "dft", "energy_above_hull_meV_per_atom": 132, "magnetic_order": "antiferromagnetic"}, "notes_on_the_results": {"notes": ["The magnetic cell is twice as large as the crystal's primitive cell. That folds the bands, so the next band can be the same one, brought from another wavevector."], "on_the_method": {"known_error": "We have no test on magnets or on bands as narrow as its holes', whose masses depend strongly on the functional and the U, and whose real carriers often hop as small polarons."}}, "run_times": {"this_property": ["r²SCAN+U single point with band energies, 7 runs (24 atoms, 128 k-points, spin-polarised): from 25 s (bands at 1 k-point) to 2.5 min (bands at 320 k-points) on 16 vCPUs (AMD EPYC), summing to 8.4 min.", "BoltzTraP2, band interpolation and Boltzmann transport (24 atoms, 4 bands, 230 irreducible k-points): 11 s on 4 vCPUs (Intel Xeon).", "Together these used 2.3 vCPU-hours."]}}